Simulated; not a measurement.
{"formula": "Mg2Pt9Bi", "space_group": "P4/mmm", "property": "orbital make-up of the electronic states", "method": {"name": "r²SCAN, with Löwdin's projections of the states", "program": "our DFT code", "known_error": "In our tests on 61 crystals, our DFT code and VASP agreed within 0.05 eV on a centre and 1 point on a share nine times in ten, but another choice of orbitals often changes a share by 10 to 60% of itself, and typically moves a centre by 0.1 eV, or by 0.3 for an early metal's d and 0.7 for a metal's p."}, "notes": ["Our DFT code projects the states on free atoms' orbitals, made orthogonal by Löwdin's method, and our own script averages over energy, so counts and shares are approximate.", "A shell's centre is the mean energy of the middle 80% of its filled states, over all its element's atoms, and its marks are the means around their 10% and 90% points. Its count includes its share of the bonds, so a formally empty shell has one too.", "Energies are from the Fermi level, and states are counted down to −12 eV, or −17 for Bi 6s and Bi 6p. A shell may have gaps between its marks, so its centre is a mean and needn't be a level. Weight in a distant band can pull a mark far out, and the centre too.", "Densities of states are of both spins, and are converged to about 5%, except beside narrow peaks and in dips. Those at the Fermi level are averaged over about 0.1 eV, so beside a steep edge they take in its tail.", "The rest of the states lies in shells that aren't named, such as most elements' outer s, or in no orbital, as between the atoms. Most metals' empty p shells aren't projected on, so their neighbours' counts and shares take in part of that weight.", "These states are calculated without spin–orbit coupling, which would split Bi 6p and Pt 5d."], "structure": {"cell": {"a": 3.976, "c": 12.106}, "sites": [["Mg", "2g", 0, 0, 0.3423], ["Pt", "1c", 0.5, 0.5, 0], ["Pt", "2e", 0, 0.5, 0.5], ["Pt", "2h", 0.5, 0.5, 0.3401], ["Pt", "4i", 0, 0.5, 0.1815], ["Bi", "1a", 0, 0, 0]], "relaxed_in": "r²SCAN", "starting_structure": "a calculated one from the Alexandria database"}, "values": {"filled_shells": {"Pt 5d": {"electrons_per_atom": 9.1, "centre_eV": -3.27, "lower_mark_eV": -5.5, "upper_mark_eV": -1.1}, "Bi 6s": {"electrons_per_atom": 1.8, "centre_eV": -11.22, "lower_mark_eV": -13.2, "upper_mark_eV": -1.9}, "Bi 6p": {"electrons_per_atom": 2.9, "centre_eV": -5.41, "lower_mark_eV": -7.6, "upper_mark_eV": -1.7}}, "states_at_the_fermi_level_per_eV_per_atom": 0.62, "mean_states_per_eV_per_atom_in_ranges_from_the_fermi_level": {"−1.5 to 0 eV": 0.8, "−0.3 to 0 eV": 0.65, "0 to 0.3 eV": 0.55, "0 to 1.5 eV": 0.4}, "shares_at_the_fermi_level_percent": {"Pt 5d": 85, "Bi 6p": 2, "the rest": 13}, "states_at_the_fermi_level_per_eV_per_atom_of_its_element": {"Pt 5d": 0.7, "Bi 6s": 0.012, "Bi 6p": 0.14}}, "ground_state": {"method": "r²SCAN", "program": "our DFT code", "energy_above_hull_meV_per_atom": 28, "magnetic_order": "none"}, "notes_on_the_results": {"notes": ["Within 1.5 eV of the Fermi level the density of states, per eV and atom and averaged over about 0.1 eV, is highest (1.77) at the lower end of that range. Within 1.5 eV of the Fermi level it is lowest (0.17) at +0.70 eV."]}, "run_times": {"this_property": ["Our DFT code, r²SCAN single point with density of states (12 atoms, 243 k-points, 1,734-point k-mesh for the density of states): 28 s on 16 vCPUs (Intel Xeon)."]}}